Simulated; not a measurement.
{"formula": "CeRu2Si2", "space_group": "I4/mmm", "property": "the thermal expansion, the Grüneisen parameter, and the volume and bulk modulus when warm", "method": {"name": "quasi-harmonic phonons, starting from the crystal as relaxed in r²SCAN", "program": "The DFT code; the learned potential PET-OMat", "settings": {"functional": "r2SCAN", "axes": false}, "run_in": "r²SCAN", "in_general": "Phonons at a few wavevectors are calculated with the crystal pulled and pushed, after relaxing it in the chosen functional. Grüneisen's relation gives the expansion, at the volume of 0 K. Further anharmonicity and magnetic disorder are left out. For 50 simple crystals at 300 K, PBEsol and r²SCAN were typically 5–10% off measurement, and one time in ten a quarter off (Adachi, 2009; Corruccini and Gniewek, 1961; others). The DFT code gives the forces and stresses. Our own scripts take the compliance and the phonons by finite differences, and sum over the modes. Learned potentials, on structures that they relaxed, usually guide the choice of wavevectors and swelling.", "caveats": ["Here the full approximation takes each frequency as a straight line in the strain. In our test on seven cubic crystals, a fifth to a third of its rise over the first-order value came from that simplification."]}, "values": {"mean_linear_thermal_expansion_at_300_K_by_r²SCAN_in_10⁻⁶/K": null, "mean_linear_thermal_expansion_from_300_to_1000_K_by_r²SCAN_in_10⁻⁶/K": null, "mean_Grüneisen_parameter_at_300_K_by_r²SCAN": null, "thermal_pressure_coefficient_at_300_K_by_r²SCAN_in_MPa/K": null, "Reuss_bulk_modulus_at_300_K_by_r²SCAN_in_GPa": null, "heat_capacity_at_constant_pressure_at_300_K_by_r²SCAN_in_J/(K·mol_of_atoms)": null, "volume_at_300_K_with_vibrations_by_r²SCAN_in_Å³_per_atom": null, "mean_linear_thermal_expansion_at_300_K_in_the_full_quasi-harmonic_approximation_by_r²SCAN_in_10⁻⁶/K": null, "share_of_the_positive_part_of_the_expansion_at_300_K_that_modes_with_a_negative_Grüneisen_parameter_cancel_by_r²SCAN_in_%": null}, "structure": {"cell": {"a": 4.201, "c": 9.72}, "sites": [["Ce", "2a", 0, 0, 0], ["Ru", "4d", 0, 0.5, 0.25], ["Si", "4e", 0, 0, 0.3644]], "relaxed_in": "r²SCAN", "starting_structure": "a measured one from the Crystallography Open Database"}, "notes_on_the_results": {"notes": ["Thermal expansion, quasi-harmonic to first order, in the DFT code with r²SCAN. The expansion isn't settled, since the force constants change too little with strain to be told from their noise. The numbers that follow may be far off, and aren't counted as results. The phonons are frozen waves at 3 special wavevectors, in supercells of up to 10 atoms, with the crystal pulled and pushed by up to 0.8%. The wavevectors were chosen by the learned potential PET-OMat, which gives 6.5 × 10⁻⁶/K for the mean coefficient, on a structure that the potential relaxed and DFT didn't.", "At 300 K the mean linear coefficient is 7.9 × 10⁻⁶/K. The mean coefficient is 5.0 at 100 K, 7.2 at 200 K, 8.1 at 400 K, 8.2 at 500 K, 8.3 at 700 K, 8.2 at 1000 K and 8.1 at 1300 K, and averages 8.2 from 300 to 1000 K. The modes and the stiffness are kept as at 0 K, so a real crystal's coefficient usually rises further when hot.", "At 300 K the coefficient is the mean Grüneisen parameter, 1.42, times the heat capacity, 2.18 J/(K cm³), over three times the bulk modulus, 131.1 GPa by Reuss's bound, all at the volume that zero-point motion gives at 0 K. The first two multiply to the thermal pressure coefficient, by which the pressure rises at fixed volume: 3.09 MPa/K. The full quasi-harmonic approximation, which lets the crystal soften as it swells, gives 8.5 × 10⁻⁶/K, which is no surer. Here the full approximation takes each frequency as a straight line in the strain. In our test on seven cubic crystals, a fifth to a third of its rise over the first-order value came from that simplification.", "The lowest third of the modes, at 108 cm⁻¹ on average and with 59% of their kinetic energy on Ce, have a Grüneisen parameter of 2.11, and add 4.2 × 10⁻⁶/K to the mean coefficient. For the middle third (214 cm⁻¹, 71% on Ru) those are 1.13 and 2.1, and for the highest (372 cm⁻¹, 86% on Si) 1.07 and 1.7. Each parameter may be off by 0.4 or more. The electrons add −0.2 × 10⁻⁶/K to the mean coefficient. No mode at these wavevectors has a negative Grüneisen parameter.", "Zero-point motion changes the static crystal's volume by +0.37%, and warming to 300 K by a further +0.49%, which makes 17.30 Å³ per atom. That takes the bulk modulus from the static crystal's 133.9 GPa to 127.3. The heat capacity at 300 K is 22.6 J/(K·mol of atoms) at constant volume, and 22.9 at constant pressure. Of each, 0.5 is the electrons'.", "The calculated modes' frequencies follow, in cm⁻¹ at the volume of 0 K, with each one's Grüneisen parameter under an even pressure in brackets. At the zone-boundary point q = (0, 0, 1), which stands for 25.0% of the zone: 2 × 95 (1.36), 2 × 98 (1.88), 116 (12), 119 (2.23), 175 (1.00), 2 × 195 (0.80), 329 (0.58), 362 (0.28), 2 × 382 (0.86), 2 × 382 (1.02). At q = (1/2, 0, 1/2), which stands for 50.0% of the zone: 101 (2.40), 101 (0.04), 102 (2.02), 107 (1.78), 145 (2.08), 152 (0.89), 170 (1.06), 210 (1.80), 218 (1.23), 326 (0.19), 335 (2.45), 373 (0.75), 376 (0.98), 383 (0.88), 384 (0.88). At q = (1/2, 1/2, 0), which stands for 25.0% of the zone: 101 (2.89), 103 (2.35), 106 (1.73), 121 (0.01), 133 (0.04), 177 (0.69), 189 (0.14), 192 (3.98), 192 (0.83), 330 (1.18), 342 (2.07), 360 (1.08), 370 (0.92), 379 (0.62), 388 (0.62). Here q is in the reciprocal axes of the conventional cell.", "In DFT the crystal is stable at the wavevectors that were calculated, near the volume that zero-point motion gives it, and hasn't been tested elsewhere. The electrons are smeared by 0.25 eV, which can hide an instability that comes from states near the Fermi level. The crystal is stable throughout the zone in the learned potential PET-OMat, on a structure that the potential relaxed and DFT didn't. Left out are defects, melting and other changes of phase, and any anharmonicity beyond the modes' shift with strain. The spins keep their order at 0 K, so what its loss does to the volume, which makes Invar and other magnets shrink, is left out too. Ce keeps one valence at every temperature here, though in some real metals that changes, and the volume with it. Where Ce's does, it adds to the expansion."]}, "run_times": {"this_calculation": ["The learned potential PET-OMat, relaxation, and quasi-harmonic phonons in supercells (5-atom unit cell): 35 s on 4 vCPUs (AMD EPYC).", "r²SCAN single point, 10 runs (5 atoms, 1,125 k-points, spin-polarised): 48 to 94 s each on 4 vCPUs (AMD EPYC), summing to 11 min.", "r²SCAN single point, 22 runs (10 atoms, spin-polarised): from 77 s (168 k-points) to 7.5 min (180 k-points) on 16 vCPUs, summing to 71 min.", "Together these used 20 vCPU-hours."]}}